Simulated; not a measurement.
{"formula": "Tl2AgGdI6", "space_group": "P-3", "property": "band gap", "method": {"name": "HSE06, without phonons or spin–orbit coupling, but for the values that name the coupling", "program": "dft", "known_error": "In our tests on ten halides of Tl or Pb, HSE06 without spin–orbit coupling missed the measured gap by 0.3 eV on average, either way."}, "notes": ["The least direct gap is taken within one spin.", "HSE06's band edges were sought on its k-mesh, at points where the ground state's bands lie at or near their edges, and where its own levels pointed to a narrower gap. So a place that symmetry doesn't fix is usually taken from those bands, and is only rough.", "That is with the moments along c, and is only an estimate, since a magnet's band edges may be other states in the two methods.", "Coordinates of k are in the reciprocal axes of the conventional cell.", "The remaining notes are on the crystal's structure and ground state.", "r²SCAN+rVV10 can choose the wrong magnetic order, or give one to a crystal that really has none."], "caution": "The crystal's structure or ground state is in some doubt; see the notes after the results.", "structure": {"cell": {"a": 8.153, "c": 6.976}, "sites": [["Tl", "2d", "1/3", "2/3", 0.3862], ["Ag", "1a", 0, 0, 0], ["Gd", "1b", 0, 0, 0.5], ["I", "6g", 0.0806, 0.3383, 0.753]], "relaxed_in": "r²SCAN+rVV10", "starting_structure": "a calculated one, made by putting other elements into a structure from the Materials Project or the Crystallography Open Database and relaxing it with the learned potential PET-OMat"}, "values": {"band_gap_eV": 3.16, "gap_type": "indirect", "valence_top_at": "near k = (0.14, 0.19, 0.39)", "conduction_bottom_at": "Γ", "least_direct_gap_eV": 3.35, "least_direct_gap_at": "near k = (0.14, 0.19, 0.39)", "band_gap_with_spin_orbit_eV": 2.97}, "ground_state": {"method": "r²SCAN+rVV10", "program": "dft", "energy_above_hull_meV_per_atom": 28, "band_gap_eV": 2.14, "band_gap_with_spin_orbit_eV": 1.95, "magnetic_order": "ferromagnetic", "kind_of_order_is_decided_in_this_method": false}, "notes_on_the_results": {"notes": ["Both edges belong to the majority spin.", "The gap with spin–orbit coupling is HSE06's, less the 0.19 eV that the coupling takes from the gap in r²SCAN+rVV10 on this structure.", "The remaining notes are on the crystal's structure and ground state.", "The crystal's relaxation began in space group C2 with 10 atoms in the primitive cell, and didn't keep that symmetry, though it ended within 0.03 Å of some that it had lacked.", "The magnetic order is undecided, since the lowest states are too close to rank with confidence. The spins lie 7.2 Å or more apart and hardly couple, so they would be paramagnetic at all but the lowest temperatures."]}, "run_times": {"this_property": ["HSE06 single point with band energies (10 atoms, 3×3×3 k-mesh, bands at 14 k-points, spin-polarised): 97 s on 16 vCPUs (AMD EPYC)."]}}